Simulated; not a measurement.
{"step": "RhH(CO)3* → Rh(CO)3* + H*", "face": "Rh(111)", "about": "Part of a network of reactions for the thermal atomic layer deposition of Rh on itself. The slab was cut from the crystal at rev-vdW-DF2's lattice (a = 3.811 Å), and is 6.6 Å thick, with its lowest 50% of atoms held. In rev-vdW-DF2's tests of this slab with Cl, CO and an adatom, a finer k-mesh than the energies' moved an energy of adsorption by up to 0.01 eV (0.6%), a wider cell (where the site was the same) by 0.04 eV (2.1%), and more held layers by 0.06 eV (3.0%), where the percentages are of those energies' mean size. The clean slab has no moment in rev-vdW-DF2, but r²SCAN+rVV10 has a magnetic state that is 3 meV an atom lower, which isn't used.", "method": "Plane-wave PAW DFT in our DFT code. rev-vdW-DF2 made the structures and vibrations, from starts that learned potentials proposed, and r²SCAN+rVV10, optB88-vdW and RPBE are single points on those structures. optB88-vdW is close kin to rev-vdW-DF2, so their agreement shows little, and RPBE has no dispersion, so it binds large fragments too weakly. A star marks what is adsorbed. Each fragment is alone in its cell on a clean face, where a film that grows is crowded and rough. Energies are electronic, with no zero-point energy unless they say so. The slab is Rh64, with its lowest 32 atoms held, in a cell of 1.01 nm² by 25 Å, with a dipole correction. Its k-mesh is 2×2 shifted for structures and 3×3 shifted for energies, which are extrapolated from a Gaussian smearing of 0.2 eV. Each energy had a search for lower electronic states. rev-vdW-DF2's also tested for a magnet, and the other methods have spin only where it found one. Wavenumbers are with the slab held still, so by the reduced mass the stretch of a bond to one of its atoms is too low, by up to about half where that atom is much the lighter. Reactants and products are each at their lowest found, and apart, from runs that aren't among those timed here. Atoms count as bonded within 1.22 times the sum of their covalent radii plus 0.1 Å, and hollows of different stacking aren't told apart.", "search": "The learned potential PET-MAD began 18 scans and 40 guesses with the bonds half made, and refined the lowest, which it also tried at 24 other places. Another learned potential climbed from 32 copies of the lowest tops. DFT tried 4 of the lowest paths, and a lower one may exist. Moves between sites and conformers are taken to be faster than the step. One calculator jumped between all these structures, which is the likely cause of any warning on its trajectory's energy.", "known_errors": ["Against 15 barriers of small molecules on Ru, Rh, Ir and NiAl, derived from measurements (three are those of functionals that match molecular beams, one of them RPBE), the mean absolute error was 0.41 eV (46% of the mean size) in rev-vdW-DF2, 0.50 (55%) in r²SCAN+rVV10, 0.35 (39%) in optB88-vdW and 0.16 (18%) in RPBE. On average rev-vdW-DF2 put the 7 from the gas 0.56 eV (77%) too low, the 5 splittings on the surface 0.29 eV (31%) too low and the 3 recombinations 0.28 eV (22%) too high. In rev-vdW-DF2, 29 differences between them of over 0.2 eV (0.87 on average) were 58% off, and 86% had the right sign. So rev-vdW-DF2 missed our pass mark (0.2 eV and 25%, with differences under 50% off and 85% right in sign). RPBE met it. Trends between faces are barely tested. No measured case had a halogen, a precursor or a large ligand, or was on Mo or a silicide.", "In all 26 whole reactions that were checked against tabulated enthalpies (of metal halides, carbonyls and RuO₄), all four methods put the way from the gaseous precursor to the film too far uphill, by a mean 1.6 to 1.9 eV a molecule (47% to 57% of the mean size). Their spread doesn't show this error, and how it's shared among the steps is unknown.", "A random 162 steps were searched again on PET-MAD alone, about three times as hard and from another seed. In rev-vdW-DF2 its top was over 0.1 eV lower (about 14% of a typical barrier) in 24, and that much higher in 11. Only 10 of the lower ones were converged saddles that lead to the products, and those were at most 0.5 eV lower.", "As a test of the program alone, VASP made r²SCAN+rVV10 single points on the same structures for 1099 steps of smaller fragments without spin. Its barriers differed from our DFT code's by a mean 0.004 eV (0.6% of their mean size), and by at most 0.03."], "outcome": "The top is a saddle that was converged on DFT's forces, with a negative curvature along its mode. DFT relaxations from its two sides gave the structures before and after it. Those could stop at 0.05 eV/Å, so either may be a shelf and no true minimum.", "top_above_the_reactants_eV": {"rev-vdW-DF2": 0.17, "r²SCAN+rVV10": 0.13, "optB88-vdW": 0.25, "RPBE": 0.34, "range": "0.21 eV, 94% of their mean size (0.12 eV without RPBE)"}, "reaction_energy_eV": {"rev-vdW-DF2": -0.36, "r²SCAN+rVV10": -0.46, "optB88-vdW": -0.31, "RPBE": -0.14, "range": "0.32 eV, 101% of their mean size (0.15 eV without RPBE)", "signs": "agree"}, "rates": {"about": "By transition-state theory, at kT/h over the highest in free energy of the top and the two sides, with no tunnelling, diffusion or count of equivalent paths. Where two fragments meet, a constant is per site, and is to be multiplied by both coverages. The adsorbate's atoms vibrate harmonically on a rigid slab, with imaginary modes and those under 50 cm⁻¹ raised to that, which understates the entropy of what is loosely bound.", "°C": [200, 300, 400], "forward": {"rev-vdW-DF2_zero_point_change_to_the_top_eV": -0.08, "rev-vdW-DF2_prefactor_over_the_top_at_300_°C_per_s": "4.6e+12", "log10_rate_constant_per_s": {"rev-vdW-DF2": [11.6, 11.8, 12.0], "r²SCAN+rVV10": [12.1, 12.2, 12.3], "optB88-vdW": [10.8, 11.2, 11.4], "RPBE": [9.8, 10.4, 10.7], "range": [2.3, 1.8, 1.6], "range_without_RPBE": [1.3, 1.0, 0.9]}}, "backward": {"rev-vdW-DF2_zero_point_change_to_the_top_eV": -0.05, "rev-vdW-DF2_prefactor_over_the_top_at_300_°C_per_s": "2.4e+13", "log10_rate_constant_per_s": {"rev-vdW-DF2": [8.2, 9.1, 9.8], "r²SCAN+rVV10": [7.6, 8.7, 9.4], "optB88-vdW": [8.0, 9.0, 9.7], "RPBE": [8.8, 9.6, 10.2], "range": [1.2, 0.9, 0.8], "range_without_RPBE": [0.6, 0.4, 0.4]}}}, "in_rev-vdW-DF2": {"apart": {"RhH(CO)3*": "Rh to 3 Rh; C to 1 Rh; C to 3 Rh; H to 1 Rh", "Rh(CO)3*": "Rh to 3 Rh; C to 1 Rh (×2); C to 3 Rh", "H*": "H to 3 Rh"}, "along_the_path": {"before": {"eV_against_the_top_on_the_structures_mesh": -0.04, "parting_Rh1–H8_Å": 1.84, "bonded": "Rh to 3 Rh; C to 3 Rh (×2); O to 1 Rh; H to 2 Rh"}, "top": {"eV_against_the_top_on_the_structures_mesh": 0.0, "parting_Rh1–H8_Å": 2.3, "bonded": "Rh to 3 Rh; C to 3 Rh (×2); O to 1 Rh; H to 2 Rh"}, "after": {"eV_against_the_top_on_the_structures_mesh": -0.16, "parting_Rh1–H8_Å": 3.47, "bonded": "Rh to 3 Rh; C to 3 Rh (×2); O to 1 Rh; H to 3 Rh"}}, "at_the_top": {"bonds_to_the_slab_Å": {"Rh1–Rh(s)": [2.58, 2.75, 2.94], "C2–Rh(s)": [2.07, 2.24, 2.45], "O3–Rh(s)": [2.2], "C6–Rh(s)": [2.05, 2.06, 2.06], "H8–Rh(s)": [1.79, 1.79]}, "own_bonds_Å": {"Rh1–C2": 1.93, "C2–O3": 1.24, "Rh1–C4": 1.89, "C4–O5": 1.15, "Rh1–O7": 2.34, "C6–O7": 1.23}, "bader_charge_e": -0.66, "bader_charges_e": {"Rh1": 0.46, "C2": 0.6, "O3": -1.05, "C4": 0.99, "O5": -1.09, "C6": 0.61, "O7": -1.07, "H8": -0.11}, "work_function_eV": {"clean": 5.43, "with_it": 5.8}, "d_band_centre_of_the_bonded_atoms_when_clean_eV": -1.77, "largest_move_of_a_slab_atom_Å": 0.13, "wavenumbers_cm-1": "412i 25 54 61 109 133 143 170 233 256 301 354 365 385 392 403 433 461 549 858 1137 1460 1524 2024", "structure_Å": "Rh1 0.00 0.00 2.27; C2 -1.73 -0.60 1.68; O3 -2.71 -1.19 2.14; C4 -0.26 -0.61 4.05; O5 -0.41 -1.04 5.10; C6 2.13 1.46 1.37; O7 1.93 1.30 2.57; H8 0.89 -1.85 1.22; Rh(s) -0.50 -1.63 0.11; Rh(s) -1.86 0.76 0.13; Rh(s) 0.83 0.75 -0.05; Rh(s) -3.24 -1.62 0.04; Rh(s) 3.56 0.72 0.09; Rh(s) 2.19 3.08 0.10; Rh(s) 2.22 -1.63 0.04"}}, "notes_on_the_results": {"doubts": ["RhH(CO)3* has a ligand that touches its Rh only by another atom than the usual C, which is 2.66 Å away.", "Rh(CO)3* has a ligand that touches its Rh only by another atom than the usual C, which is 2.65 Å away."]}, "run_times": ["a search for a fragment's poses with the learned potential PET-MAD (72 atoms): 1,164 s on 16 vCPUs (AMD EPYC).", "a search for a step's saddles with the learned potential PET-MAD (72 atoms): 656 s on 16 vCPUs (AMD EPYC).", "rev-vdW-DF2 search for a saddle and its ends in our DFT code, with the learned potential PET-MAD choosing the steps, 2 runs (72 atoms): 443 to 968 s each on 16 vCPUs (AMD EPYC).", "rev-vdW-DF2 relaxation of a slab in our DFT code (64 atoms): 27 s on 16 vCPUs (AMD EPYC).", "rev-vdW-DF2 single point on a slab in our DFT code, with a search for lower electronic states, 3 runs (64 to 72 atoms): 18 to 495 s each on 16 vCPUs (AMD EPYC).", "r²SCAN+rVV10 single point on a slab in our DFT code, with a search for lower electronic states, 2 runs (64 to 72 atoms): 101 to 227 s each on 16 vCPUs (AMD EPYC).", "optB88-vdW single point on a slab in our DFT code, with a search for lower electronic states, 2 runs (64 to 72 atoms): 40 to 65 s each on 16 vCPUs (AMD EPYC).", "RPBE single point on a slab in our DFT code, with a search for lower electronic states, 2 runs (64 to 72 atoms): 29 to 72 s each on 16 vCPUs (AMD EPYC).", "searches for saddles and their ends with a learned potential, and not DFT (72 atoms): 33 s on one shared H100.", "rev-vdW-DF2 force constants of an adsorbate by finite differences in our DFT code, 2 runs (72 atoms): 520 to 521 s each on 16 vCPUs (AMD EPYC)."]}